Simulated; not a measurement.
{"material": "amorphous SiO₂/largely crystalline HfO₂ with an oxide layer of B", "family": "dipole layers between amorphous silica and largely crystalline hafnia", "design": {"dopant": "B", "codopant": null, "share": 50}, "added_cations_1e14_per_cm2": {"B": 7.26}, "method": "Learned potentials made this structure. NEP89 quenched the two films, and PET-MAD relaxed them, and then, with every mass set to 25 u, melted the middle of the stack at 5000 K, held it at 3200 K for 4.5 ps, cooled it to 1400 K in 9 ps and then to 100 K, and relaxed it. r²SCAN at 500 eV (PAW, Γ point, dipole correction) then relaxed it for up to 12 steps, towards 0.12 eV/Å. Atoms tagged 0 stayed where the potentials put them, and those tagged 2 moved as one body. A threshold shift is the vacuum step of a blank, which is the same stack with a layer of HfO₂, less this stack's.", "check_against_measurements": "This method missed its check: for six elements, differences between mean shifts were 0.32 V off, where 0.25 was allowed and predicting no change gives 0.44. That supports a large change's direction, and not its size. The other quantities are unchecked. No measured shift was compared for B.", "limits": "There is no silicon channel, gate metal or fixed charge, and the layer was put at the interface by hand. The potentials have no explicit long-range electrostatics. PET-MAD's energies favour large dipoles more than r²SCAN's do, so it probably exaggerates differences between layers. The slab's free faces can set its gap.", "note": "This is one small glass. Its step scatters by about 0.8 V from glass to glass, so only the mean of many is a prediction. A state's shares are as the DFT code divides it among the atoms, and another division would give other shares.", "caution": "Some of these results are doubtful; see the notes after them.", "zero_of_the_shifts": "The blank only adds HfO₂ to HfO₂, which should shift nothing, yet its vacuum step lies 0.26 ± 0.05 V from that of the stack with no layer, for an unknown cause. So the zero of these shifts is unsure by about that much, and those from the blank were mostly more negative than the measured ones. This layer's mean shift is negative from the blank and positive from the stack with no layer, so the calculation doesn't show which way it moves a threshold.", "threshold_shift_of_all_cells_V": {"mean": -0.07, "standard_error": 0.08, "cells": 127, "mean_from_the_stack_with_no_layer": 0.189}, "r2SCAN": {"vacuum_step_hafnia_less_silica_eV": -0.472, "slab_gap_eV": 4.389, "highest_filled_state_shares": {"O": 0.95, "Si": 0.0, "Hf": 0.05, "B": 0.0}, "lowest_empty_state_shares": {"O": 0.4, "Si": 0.0, "Hf": 0.59, "B": 0.01}, "threshold_shift_V": -0.673, "largest_force_left_eV_per_angstrom": 0.355, "dopants": {"B": {"effective_coordination_number": 2.87, "oxygen_bond_angstrom": 1.365, "share_of_its_oxygens_on_Si": 0.41, "share_of_its_oxygens_on_Hf": 0.5}}, "Si_O_Si_bridges": 44, "oxygens_on_one_Si": 8, "O_O_bonds": 0}, "structure_from_the_learned_potentials": {"cell_angstrom": [10.5, 10.5, 29.0], "elements": "O O O O O O O O O Si O O Si Si O Si Si Si O O O O O O O Si O O O O O Si O O O O O O O O O O Si Si Si O Si O O O Si O O O Si Si O O Si Si Si O Si O Si Si O O Si O Si Si O Hf O O Hf Hf Hf O O Hf Hf O O O O Hf O O O O Hf Hf Hf Hf Hf O O O O Hf Hf O O O Hf O Hf O O O Hf Hf O O Hf O O Hf O Hf O O O Hf Hf O O O O O O Hf O O O O O O O O O O O B O O O O B B B B O O B O O B O O O B", "tags": "01101110110101000101001000100111001000011100110111111101000100000100111121112212122111121122111111222112222212221121222222121221111122122212111111111111111111111111", "positions_angstrom": [[2.528, 2.356, 7.947], [2.455, 7.835, 11.189], [0.765, 10.459, 10.332], [9.384, 2.866, 5.674], [2.908, 2.754, 17.136], [1.236, 2.478, 10.297], [8.906, 9.742, 11.115], [5.701, 1.542, 8.332], [3.934, 2.302, 10.504], [1.433, 7.275, 10.096], [9.777, 0.232, 5.944], [0.984, 5.865, 10.788], [1.121, 2.605, 8.721], [9.05, 1.358, 13.28], [4.651, 5.591, 5.404], [5.046, 5.304, 8.559], [5.757, 1.38, 6.72], [9.977, 9.499, 9.914], [10.267, 6.33, 7.76], [6.351, 10.089, 12.318], [6.161, 8.542, 8.062], [0.676, 4.146, 8.564], [4.918, 7.877, 12.316], [8.3, 8.687, 6.392], [2.06, 7.514, 8.545], [2.782, 2.344, 6.328], [3.459, 9.958, 12.348], [6.246, 7.569, 5.619], [6.214, 5.723, 7.527], [10.369, 4.13, 12.405], [0.012, 8.007, 9.991], [10.046, 5.336, 11.374], [2.756, 3.814, 5.641], [6.211, 10.37, 6.245], [6.43, 1.81, 10.77], [10.495, 1.789, 7.88], [9.468, 9.701, 8.398], [2.093, 6.323, 6.235], [4.251, 1.66, 6.106], [4.438, 9.099, 10.036], [2.138, 1.335, 12.325], [6.787, 8.103, 10.538], [6.706, 8.83, 6.565], [8.045, 3.649, 6.261], [3.781, 8.66, 11.467], [4.852, 1.721, 12.88], [3.29, 5.213, 6.223], [7.459, 5.572, 13.821], [9.847, 2.298, 14.306], [4.859, 6.612, 9.478], [3.577, 2.328, 12.086], [5.531, 3.993, 9.389], [7.466, 7.782, 13.047], [7.312, 4.387, 15.842], [1.117, 7.121, 7.274], [6.285, 1.198, 12.269], [1.428, 1.684, 5.68], [7.371, 4.934, 5.432], [9.78, 4.975, 8.526], [0.811, 1.287, 11.246], [6.162, 5.963, 5.922], [6.855, 2.518, 6.284], [9.676, 9.382, 6.828], [8.59, 4.231, 7.701], [10.389, 1.69, 6.248], [5.581, 8.079, 9.464], [3.717, 4.89, 7.753], [0.492, 8.458, 6.582], [6.418, 8.487, 12.081], [9.199, 5.008, 10.025], [5.382, 2.405, 9.685], [10.41, 3.807, 14.01], [3.59, 9.108, 23.596], [3.789, 4.242, 18.329], [3.525, 2.766, 19.738], [9.902, 1.55, 11.904], [1.841, 2.708, 23.165], [1.841, 7.957, 23.163], [8.944, 1.831, 19.418], [7.092, 6.668, 23.532], [8.268, 3.431, 18.591], [3.59, 5.293, 22.065], [5.341, 7.956, 23.164], [1.452, 3.945, 14.455], [7.902, 6.563, 17.524], [9.45, 4.784, 14.843], [7.026, 5.51, 19.838], [0.094, 0.043, 22.064], [0.224, 9.913, 16.038], [3.427, 5.41, 19.954], [0.088, 3.858, 23.589], [5.34, 9.423, 21.776], [1.712, 1.794, 19.61], [5.241, 1.525, 19.414], [5.568, 7.076, 19.524], [10.461, 8.602, 14.691], [6.996, 4.604, 17.782], [7.157, 8.098, 19.951], [0.092, 6.669, 23.532], [3.592, 1.418, 23.538], [1.841, 4.172, 21.774], [3.524, 9.388, 18.303], [2.841, 6.576, 15.89], [8.843, 9.427, 21.772], [1.843, 1.446, 21.584], [8.844, 6.698, 21.577], [8.841, 2.706, 23.158], [0.092, 9.11, 23.589], [0.08, 9.906, 17.954], [7.088, 3.857, 23.585], [5.338, 1.444, 21.578], [7.092, 1.417, 23.528], [8.715, 6.944, 19.479], [1.903, 6.744, 19.395], [5.341, 6.695, 21.58], [1.483, 9.959, 13.768], [5.339, 2.707, 23.159], [8.84, 4.175, 21.77], [8.846, 1.447, 21.576], [0.09, 5.292, 22.063], [1.843, 6.694, 21.58], [7.091, 0.04, 22.063], [0.225, 2.92, 19.546], [3.591, 3.86, 23.591], [1.789, 8.393, 18.107], [7.09, 5.292, 22.063], [3.591, 0.042, 22.069], [0.102, 5.959, 19.868], [7.045, 0.853, 19.839], [3.445, 5.167, 14.649], [3.68, 7.939, 19.691], [3.707, 0.136, 19.918], [1.844, 9.421, 21.772], [8.842, 7.959, 23.16], [0.296, 0.28, 19.929], [3.591, 6.667, 23.535], [0.091, 1.418, 23.535], [5.338, 4.173, 21.769], [5.166, 5.739, 17.89], [7.091, 9.108, 23.588], [5.472, 8.652, 17.984], [2.07, 0.625, 17.824], [9.694, 8.362, 18.676], [9.16, 0.74, 17.869], [7.511, 1.821, 13.127], [2.694, 4.278, 13.963], [9.04, 10.242, 13.514], [8.858, 7.749, 15.634], [4.36, 0.799, 17.508], [2.367, 5.68, 17.618], [3.141, 1.452, 17.339], [8.009, 6.514, 13.007], [8.058, 4.878, 14.846], [7.81, 7.404, 16.383], [9.028, 6.291, 12.158], [3.152, 3.711, 12.77], [5.42, 8.153, 16.698], [4.102, 8.139, 16.223], [10.191, 8.437, 12.673], [2.346, 10.408, 12.962], [6.506, 7.777, 15.998], [5.566, 3.183, 18.264], [1.284, 7.195, 15.048], [9.351, 9.406, 12.391]]}, "structure_after_r2SCAN": {"cell_angstrom": [10.5, 10.5, 29.0], "elements": "O O O O O O O O O Si O O Si Si O Si Si Si O O O O O O O Si O O O O O Si O O O O O O O O O O Si Si Si O Si O O O Si O O O Si Si O O Si Si Si O Si O Si Si O O Si O Si Si O Hf O O Hf Hf Hf O O Hf Hf O O O O Hf O O O O Hf Hf Hf Hf Hf O O O O Hf Hf O O O Hf O Hf O O O Hf Hf O O Hf O O Hf O Hf O O O Hf Hf O O O O O O Hf O O O O O O O O O O O B O O O O B B B B O O B O O B O O O B", "tags": "01101110110101000101001000100111001000011100110111111101000100000100111121112212122111121122111111222112222212221121222222121221111122122212111111111111111111111111", "positions_angstrom": [[2.528, 2.356, 7.947], [2.542, 7.841, 11.172], [0.814, 10.488, 10.295], [9.384, 2.866, 5.674], [3.55, 3.38, 17.438], [1.281, 2.508, 10.29], [9.042, 9.719, 11.23], [5.701, 1.542, 8.332], [4.032, 2.325, 10.456], [1.484, 7.291, 10.108], [9.777, 0.232, 5.944], [1.038, 5.878, 10.776], [1.121, 2.605, 8.721], [9.16, 1.411, 13.321], [4.651, 5.591, 5.404], [5.046, 5.304, 8.559], [5.757, 1.38, 6.72], [10.014, 9.513, 9.934], [10.267, 6.33, 7.76], [6.447, 10.105, 12.244], [6.161, 8.542, 8.062], [0.676, 4.146, 8.564], [5.038, 7.874, 12.31], [8.3, 8.687, 6.392], [2.06, 7.514, 8.545], [2.782, 2.344, 6.328], [3.512, 9.885, 12.455], [6.246, 7.569, 5.619], [6.214, 5.723, 7.527], [10.439, 4.185, 12.431], [0.064, 8.028, 10.01], [10.099, 5.373, 11.387], [2.756, 3.814, 5.641], [6.211, 10.37, 6.245], [6.549, 1.85, 10.731], [10.495, 1.789, 7.88], [9.468, 9.701, 8.398], [2.093, 6.323, 6.235], [4.251, 1.66, 6.106], [4.524, 9.119, 10.08], [2.316, 1.358, 12.21], [6.874, 8.076, 10.521], [6.706, 8.83, 6.565], [8.045, 3.649, 6.261], [3.867, 8.652, 11.506], [4.961, 1.705, 12.816], [3.29, 5.213, 6.223], [7.816, 5.795, 14.103], [9.862, 2.414, 14.35], [4.879, 6.617, 9.481], [3.72, 2.378, 12.036], [5.599, 4.014, 9.367], [7.589, 7.876, 13.08], [7.887, 4.876, 16.261], [1.117, 7.121, 7.274], [6.406, 1.209, 12.221], [1.428, 1.684, 5.68], [7.371, 4.934, 5.432], [9.78, 4.975, 8.526], [0.916, 1.298, 11.234], [6.162, 5.963, 5.922], [6.855, 2.518, 6.284], [9.676, 9.382, 6.828], [8.59, 4.231, 7.701], [10.389, 1.69, 6.248], [5.631, 8.072, 9.483], [3.717, 4.89, 7.753], [0.492, 8.458, 6.582], [6.538, 8.499, 12.066], [9.241, 5.016, 10.045], [5.474, 2.43, 9.668], [10.585, 3.844, 14.029], [4.158, 9.816, 23.936], [4.372, 4.859, 18.689], [4.073, 3.42, 20.084], [10.056, 1.571, 11.969], [2.41, 3.416, 23.505], [2.41, 8.665, 23.503], [9.555, 2.409, 19.748], [7.661, 7.376, 23.872], [8.836, 4.056, 19.092], [4.159, 6.001, 22.405], [5.91, 8.664, 23.504], [1.655, 3.76, 14.36], [8.565, 7.061, 17.871], [9.871, 4.946, 14.938], [7.588, 6.201, 20.202], [0.663, 0.751, 22.404], [0.607, 10.19, 16.252], [4.038, 6.11, 20.271], [0.657, 4.566, 23.929], [5.908, 10.131, 22.116], [2.266, 2.424, 19.938], [5.828, 2.167, 19.78], [6.036, 7.678, 19.822], [10.852, 8.878, 14.87], [7.603, 5.18, 18.2], [7.582, 8.793, 20.062], [0.66, 7.377, 23.872], [4.161, 2.126, 23.878], [2.41, 4.88, 22.114], [4.026, 10.046, 18.722], [3.258, 6.671, 15.941], [9.412, 10.135, 22.112], [2.412, 2.154, 21.924], [9.413, 7.406, 21.918], [9.41, 3.414, 23.498], [0.66, 9.818, 23.929], [0.633, 10.542, 18.136], [7.657, 4.564, 23.925], [5.906, 2.152, 21.918], [7.661, 2.125, 23.869], [9.236, 7.671, 19.8], [2.471, 7.386, 19.704], [5.91, 7.403, 21.92], [1.574, 10.312, 13.841], [5.908, 3.415, 23.499], [9.409, 4.883, 22.11], [9.415, 2.155, 21.916], [0.659, 6.0, 22.403], [2.412, 7.402, 21.92], [7.66, 0.748, 22.403], [0.809, 3.573, 19.876], [4.16, 4.567, 23.931], [2.316, 9.066, 18.499], [7.659, 6.0, 22.403], [4.16, 0.749, 22.409], [0.663, 6.704, 20.178], [7.631, 1.466, 20.178], [3.533, 5.173, 14.653], [4.216, 8.645, 20.12], [4.252, 0.833, 20.286], [2.412, 10.129, 22.112], [9.411, 8.667, 23.5], [0.837, 0.938, 20.239], [4.159, 7.375, 23.875], [0.66, 2.125, 23.875], [5.907, 4.881, 22.109], [5.777, 6.293, 18.242], [7.66, 9.816, 23.929], [5.596, 8.993, 17.966], [2.628, 1.26, 18.096], [10.137, 9.113, 18.947], [9.833, 1.487, 18.083], [7.619, 1.825, 13.088], [2.86, 4.262, 13.936], [9.2, 10.309, 13.608], [9.368, 7.923, 15.784], [4.936, 1.398, 17.892], [2.942, 6.252, 17.899], [3.742, 2.076, 17.677], [8.21, 6.642, 13.123], [8.514, 5.191, 15.126], [8.367, 7.748, 16.658], [9.111, 6.373, 12.152], [3.361, 3.769, 12.719], [5.825, 8.307, 16.766], [4.743, 7.928, 16.008], [10.415, 8.501, 12.842], [2.469, 10.538, 12.975], [7.098, 8.141, 16.311], [6.146, 3.786, 18.648], [1.8, 7.593, 15.2], [9.539, 9.425, 12.522]]}, "notes_on_the_results": {"known_limit": "The melt's height was fixed by an assumed volume for each oxide, mostly near its crystal's, so the added thickness largely repeats that input, and says little about which volumes suit a glass. Also, the blank's own HfO₂ opens about two Si–O–Si bridges a cell, and leaves about four more oxygens on one Si, so a gain in bridges against the blank needn't mean that a layer makes any. "}, "run_times": ["melt and quench of 2 cells with the learned potential PET-MAD, 64 runs (164 atoms): 2,351 to 4,803 s each on 4 vCPUs (AMD EPYC, Intel Xeon).", "r²SCAN relaxation, 128 runs (164 atoms): 96 to 655 s each on 16 vCPUs (AMD EPYC, Intel Xeon).", "HSE06 single point, 4 runs (164 atoms): 414 to 902 s each on 16 vCPUs (AMD EPYC, Intel Xeon)."]}